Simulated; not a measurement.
{"material": "amorphous Al₅₆Hf₄₄ oxynitride with 50% N", "nominal_atomic_percent": {"Al": 23.57, "Hf": 18.52, "N": 28.96, "O": 28.96}, "how_its_cells_were_made": "The learned potential PET-MAD-S 1.6 cooled 6 melts of about 101 atoms (starting temperature 4200 to 4400 K) at 92 to 96 K/ps, with its pressure corrected to DFT's, to 45% of their starting temperature, and then to 300 K in a few ps. VASP, in r²SCAN+rVV10 without spin, then relaxed each glass's atoms and volume at 0 K. Springs kept the hot anions from pairing. So fast a quench leaves more disorder than a real glass has, and the composition may really crystallise or unmix.", "cell": "Number 6 of 6. One cell's values scatter about the glass's.", "atoms_in_the_cell": {"Al": 24, "Hf": 18, "N": 28, "O": 30}, "structure": {"method": "A learned potential's quench, last relaxed in r²SCAN+rVV10 by our DFT code.", "cubic_cell_side_angstrom": 10.659, "positions_angstrom": {"Al": [[0.1, 1.8, 6.37], [3.66, 2.28, 10.56], [5.52, 0.35, 6.17], [5.23, 9.54, 3.55], [6.56, 1.24, 2.87], [9.01, 4.24, 6.52], [6.14, 2.13, 0.19], [1.86, 2.91, 2.1], [10.12, 6.9, 3.7], [6.72, 7.76, 1.0], [0.34, 0.55, 3.3], [5.28, 5.25, 0.49], [4.68, 3.85, 2.75], [4.41, 7.11, 2.73], [3.89, 8.9, 6.58], [2.97, 1.86, 4.59], [7.64, 8.66, 3.2], [8.53, 10.54, 0.99], [10.27, 3.86, 3.96], [0.03, 0.52, 9.31], [5.18, 3.75, 8.58], [10.07, 3.48, 9.23], [10.35, 6.53, 8.56], [5.5, 7.0, 8.61]], "Hf": [[2.22, 8.66, 9.1], [8.91, 5.8, 0.71], [5.21, 9.93, 9.51], [2.89, 0.97, 7.46], [2.12, 4.22, 8.22], [2.0, 5.93, 0.55], [3.42, 10.49, 1.52], [2.05, 9.18, 4.26], [6.09, 2.99, 5.52], [8.31, 8.79, 9.17], [4.52, 5.91, 5.85], [1.06, 6.52, 6.06], [7.92, 1.46, 8.02], [10.52, 8.53, 1.04], [7.15, 5.23, 3.52], [8.0, 6.86, 6.17], [9.36, 2.57, 1.4], [0.1, 9.52, 6.61]], "N": [[0.85, 7.76, 7.72], [7.58, 4.75, 5.48], [6.94, 5.87, 1.29], [3.85, 6.05, 1.38], [5.03, 5.48, 3.89], [9.86, 0.61, 7.59], [3.53, 8.8, 2.95], [8.26, 8.78, 1.46], [3.52, 2.8, 8.78], [4.44, 1.7, 5.59], [7.05, 1.38, 6.29], [0.37, 8.07, 4.88], [7.52, 1.5, 1.22], [5.97, 8.09, 2.66], [10.34, 6.68, 1.91], [9.79, 5.85, 6.89], [4.81, 0.83, 0.1], [6.25, 3.03, 3.45], [4.9, 3.45, 0.85], [9.67, 9.96, 10.25], [1.72, 10.65, 8.89], [1.33, 7.77, 10.6], [2.27, 9.88, 6.24], [6.04, 6.92, 6.83], [9.12, 7.04, 9.8], [6.34, 8.12, 9.85], [8.28, 7.15, 4.14], [4.59, 10.46, 7.67]], "O": [[0.37, 5.02, 9.28], [2.22, 0.61, 3.53], [10.28, 1.99, 10.26], [1.83, 2.05, 5.94], [2.83, 5.54, 9.48], [5.48, 5.36, 9.35], [3.18, 7.49, 5.51], [8.94, 4.12, 2.77], [0.38, 2.51, 3.03], [5.13, 4.21, 6.88], [0.81, 9.58, 2.52], [8.96, 3.97, 10.63], [1.22, 4.17, 1.16], [0.3, 5.41, 4.35], [3.64, 9.21, 10.64], [6.44, 2.63, 9.16], [2.59, 5.15, 6.51], [5.13, 9.48, 5.33], [8.74, 3.35, 8.01], [4.92, 0.47, 2.75], [9.69, 0.67, 2.12], [7.17, 10.6, 9.15], [3.98, 7.94, 8.19], [2.41, 1.64, 1.01], [7.09, 10.33, 3.65], [0.62, 2.87, 7.96], [10.6, 0.32, 5.03], [3.11, 3.17, 3.33], [8.77, 8.55, 7.19], [9.9, 3.09, 5.49]]}}, "density": {"method": "The volume that VASP's r²SCAN+rVV10 gave after the learned potential's quench.", "known_error": "It was 4% from the measured density (root mean square) in 45 oxide glasses and dense films.", "g_per_cm3": 6.49}, "thermal_conductivity": {"method": "Calculated by the harmonic theory of Allen and Feldman, in r²SCAN+rVV10 without spin, by our plane-wave PAW DFT code. That relaxed the cell's atoms again at its volume, to 0.003 eV/Å, and found its force constants by perturbation theory, at 500 eV and Γ. They were interpolated to 4×4×4 wavevectors, with the long-ranged forces of the Born charges. A mode's diffusivity sums its couplings to the others by the heat flux, and we gave that sum's delta function a Gaussian's standard deviation of 1.4 meV, which is four spacings of the lower half of the modes. The modes have Bose–Einstein statistics, and the structure is frozen at every temperature. Anharmonicity, the long free paths of sound waves, any electrons' heat and a film's interfaces are left out.", "known_error": "It usually reads low, and it failed its check on films. For about 55 bulk oxide glasses at room temperature, it gave a median 0.8 of the measured value, and 0.65 to 1.1 for eight in ten. About a quarter of those were measured as diffusivities, which we multiplied by our own heat capacities. For 19 oxide and nitride films the median was 0.8 too, but that range was 0.5 to 1.6, and it predicted the changes between one laboratory's films no better than assuming none. In–Zn and In–Ga–Zn oxides read 0.45 to 0.75, and no oxide of Hf or Zr could be checked. Other temperatures are nearly unchecked, and the cold values can be much lower still, as Si₃N₄'s was at 100 K.", "at_300_k_w_per_m_k": 0.765, "along_x_y_and_z_at_300_k_w_per_m_k": [0.699, 0.799, 0.797], "by_temperature_w_per_m_k": {"100 K": 0.326, "150 K": 0.474, "200 K": 0.596, "250 K": 0.692, "300 K": 0.765, "400 K": 0.861, "500 K": 0.917, "600 K": 0.952}}, "dielectric_response": {"method": "Perturbation theory in r²SCAN+rVV10 by our DFT code, on a shifted 2×2×2 mesh, with the ions' part from the harmonic modes at Γ. One soft mode can dominate that part in a cell.", "known_error": "These weren't themselves checked against measurements. In 356 oxide cells both constants were a median 2% above those of a method in VASP, whose static constant erred by about 25% against measured oxides. That one was 1.6 to 1.8 times too high for five of nine films with much La or Zr, and only 0.4 to 0.6 of the four highest measured constants, those of Nb₂O₅, SrTa₂O₆, LaLuO₃ and a bismuth borate.", "electronic_dielectric_constant": 4.57, "static_dielectric_constant": 16.9, "mean_born_charges_e": {"Al": 2.79, "Hf": 4.48, "N": -2.81, "O": -2.3}}, "run_times": ["r²SCAN+rVV10 relaxation, perturbation theory with a field and Allen–Feldman sums in our DFT code (100 atoms): 626 s on 16 vCPUs (AMD EPYC)."]}